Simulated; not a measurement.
{"formula": "SrCu2SeS", "space_group": "Cmcm", "property": "relaxed structure and formation energy", "method": {"name": "r²SCAN", "program": "dft", "known_error": "On compounds other than oxides and halides in our tests, it missed measured formation enthalpies by 0.06 eV per atom and volumes by 1.6% on average. Its competing phases and elements may have used any of our builds. Put on one zero, their energies agreed within 0.13 meV per atom in nine of ten, but about one magnetic run in fifty ended in another state."}, "notes": ["A learned potential took the relaxation's first steps, and DFT finished it. No distortion of lower symmetry was looked for, except any that an order of spins or orbitals brings, so the crystal may be unstable against one.", "The hull is built from a list of measured and predicted phases of these elements, in the same method. Most of those were relaxed by a learned potential and then loosely by DFT, which in a few left the potential's cell as it was.", "In our tests the cohesive energies of 22 transition metals missed by 0.4 eV per atom on average, and a compound carries its elements' errors in proportion.", "Our list of phases has no other structure of this formula, so none was compared.", "r²SCAN puts Cu's and Ag's filled d levels too high, so such a compound's gap is typically 0.6 to 1.1 eV too narrow, and can close."], "caution": "Some of these results are doubtful; see the notes after them.", "structure": {"cell": {"a": 4.042, "b": 12.211, "c": 7.861}, "sites": [["Sr", "4c", 0, 0.4456, 0.25], ["Cu", "8f", 0, 0.1868, 0.0521], ["Se", "4c", 0, 0.728, 0.25], ["S", "4a", 0, 0, 0]], "relaxed_in": "r²SCAN", "before_relaxation": {"source": "a calculated one from the Alexandria database", "space_group": "Cmcm", "cell": {"a": 4.064, "b": 12.314, "c": 7.912}, "sites": [["Sr", "4c", 0, 0.4458, 0.25], ["Cu", "8f", 0, 0.1857, 0.0548], ["Se", "4c", 0, 0.7292, 0.25], ["S", "4a", 0, 0, 0]]}}, "values": {"formation_energy_eV_per_atom": -1.014, "energy_above_hull_meV_per_atom": 71, "cohesive_energy_eV_per_atom": 4.03, "band_gap_eV": 0.0, "states_at_fermi_level_per_eV_per_atom": 0.011, "unenhanced_sommerfeld_coefficient_mJ_per_K2_per_mol_of_atoms": 0.03, "density_g_per_cm3": 5.58, "volume_Å3_per_atom": 19.4, "magnetic_order": "none", "dimensions_of_bonding": 3, "is_polar": false, "nearest_neighbours_Å": {"Cu–S": 2.32, "Cu–Se": 2.59, "Sr–S": 2.9}, "neighbours": {"Sr": "4 S at 2.90 Å and 3 Se (2 at 3.34 and 1 at 3.45 Å)", "Cu": "1 S at 2.32 Å, 3 Se (1 at 2.59 and 2 at 2.60 Å) and 2 Cu at 2.67 Å [CuSSe₃ tetrahedron, angles 102 to 118°]", "Se": "6 Cu (2 at 2.59 and 4 at 2.60 Å) and 3 Sr (2 at 3.34 and 1 at 3.45 Å)", "S": "2 Cu at 2.32 Å (180° apart) and 4 Sr at 2.90 Å"}, "shortest_distances_of_other_pairs_Å": {"Sr–Cu": 3.51}, "lowest_mixture_of_other_formulas": [{"formula": "Cu3S2", "space_group": "P-42_1m", "share_of_atoms": 0.5, "formation_energy_eV_per_atom": -0.267, "structure_is_by_analogy": true}, {"formula": "SrSe", "space_group": "Fm-3m", "share_of_atoms": 0.4, "formation_energy_eV_per_atom": -2.376, "structure_is_from": "the Materials Project"}, {"formula": "Cu", "share_of_atoms": 0.1}], "energy_above_that_mixture_meV_per_atom": 71}, "notes_on_the_results": {"notes": ["The states at the Fermi level are averaged over about 0.1 eV. The mesh of k-points doesn't resolve so few, so they and the Sommerfeld coefficient are only rough.", "Through its 3 Se and 4 S, Sr shares faces with 2 Sr, edges with 2 Sr and 10 Cu, and corners with 8 Sr and 6 Cu. Through its 3 Se and 1 S, Cu shares edges with 5 Sr and 3 Cu, and corners with 3 Sr and 10 Cu (Cu–Se/S–Cu 102 to 180°).", "The formation energy is relative to fcc Sr (ferromagnetic in r²SCAN, unlike the real metal; the moments lower that metal by about 8 meV per Sr atom), fcc Cu, trigonal Se and orthorhombic S₈.", "No lower state came from starting with parallel spins.", "Any gap is under 0.05 eV, as the valence and conduction bands touch or nearly do."]}, "run_times": {"relaxation_and_ground_state": ["The learned potential PET-MAD, first guess at the structure, which DFT may not use (10 atoms): 10 s on 4 vCPUs (Intel Xeon).", "r²SCAN single point, 5 runs (10 atoms): from 10 s (162 k-points, light settings) to 23 s (432 k-points) on 4 vCPUs (AMD EPYC), summing to 81 s.", "r²SCAN relaxation (10 atoms, 96 k-points, 7 steps): 22 s on 4 vCPUs (AMD EPYC).", "r²SCAN relaxation (10 atoms, 216 k-points, 3 steps): 10 s on 16 vCPUs (AMD EPYC).", "r²SCAN single point with band energies, 2 runs (10 atoms, 240 k-points): 17 s (bands at 218 k-points) and 29 s (bands at 624 k-points) on 16 vCPUs (AMD EPYC).", "r²SCAN single point with band energies, 2 runs (10 atoms, 240 k-points): 15 s (bands at 6 k-points) and 20 s (bands at 21 k-points) on 4 vCPUs (AMD EPYC).", "Together these used 25 vCPU-minutes."]}}